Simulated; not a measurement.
{"formula": "C12H11BrO2", "space_group": "P2_1", "property": "spin–orbit splittings at the band edges", "method": {"name": "r²SCAN with spin–orbit coupling", "program": "dft", "known_error": "In our tests on 11 semiconductors with no atom heavier than tellurium, r²SCAN's split-off energies were typically 5% under the measured ones (in Carrier and Wei, arXiv:cond-mat/0403409), while its gaps are usually too narrow, and its spin splittings have had only one test against measurement (Sakano et al., arXiv:1205.3005)."}, "notes": ["The bands, and so the gap, were made self-consistent with spin–orbit coupling, with no atom moved.", "Coordinates of k are in the reciprocal axes of the conventional cell.", "The remaining notes are on the crystal's structure and ground state.", "In a crystal of molecules, the gap in r²SCAN+rVV10 was typically 35 to 45% narrower than by G₀W₀ in our tests."], "structure": {"cell": {"a": 5.401, "b": 8.893, "c": 10.921, "beta": 91.05}, "sites": [["C", "2a", 0.0083, 0.0079, 0.105], ["C", "2a", 0.0357, 0.9242, 0.7251], ["C", "2a", 0.0428, 0.4485, 0.7802], ["C", "2a", 0.0901, 0.5658, 0.3112], ["C", "2a", 0.1199, 0.8274, 0.2723], ["C", "2a", 0.1448, 0.616, 0.9486], ["C", "2a", 0.2031, 0.8469, 0.4045], ["C", "2a", 0.2493, 0.5, 0.718], ["C", "2a", 0.2912, 0.5743, 0.3881], ["C", "2a", 0.3504, 0.6637, 0.8852], ["C", "2a", 0.3703, 0.7157, 0.4391], ["C", "2a", 0.4046, 0.6079, 0.77], ["H", "2a", -0.0441, 0.4139, 0.1753], ["H", "2a", 0.0593, 0.3268, 0.3138], ["H", "2a", 0.0414, 0.8439, 0.4639], ["H", "2a", 0.1022, 0.6617, 0.0377], ["H", "2a", 0.1704, 0.97, 0.0565], ["H", "2a", 0.227, 0.9263, 0.6937], ["H", "2a", 0.2903, 0.4553, 0.6282], ["H", "2a", 0.2962, 0.9545, 0.419], ["H", "2a", 0.2838, 0.8143, 0.215], ["H", "2a", 0.3766, 0.4705, 0.4194], ["H", "2a", 0.5619, 0.6495, 0.7203], ["O", "2a", 0.018, 0.1863, 0.7402], ["O", "2a", 0.4505, 0.2303, 0.4902], ["Br", "2a", 0.4397, 0.3122, 0.0434]], "relaxed_in": "r²SCAN+rVV10", "starting_structure": "a measured one from the Crystallography Open Database"}, "values": {"r²SCAN_gap_without_the_coupling_eV": 3.38, "r²SCAN_gap_with_the_coupling_eV": 3.38, "valence_top_at": "zone-boundary point k = (0.5, 0, −0.5)", "conduction_bottom_at": "zone-boundary point k = (0.5, 0, −0.5)", "valence_spin_splitting_meV": 0, "valence_spin_splitting_coefficient_α_eV_Å": "under 0.05", "conduction_spin_splitting_meV": 0, "conduction_spin_splitting_coefficient_α_eV_Å": "under 0.05"}, "ground_state": {"method": "r²SCAN+rVV10", "program": "dft", "energy_above_hull_meV_per_atom": 212, "magnetic_order": "none"}, "notes_on_the_results": {"notes": ["Without the coupling, neither edge is a threefold level that lies clear of the other bands, so no split-off energy is given.", "Spins at the valence edge: the band's two branches lie within 1 meV of each other. Near the zone-boundary point k = (0.5, 0, −0.5) they have no splitting that is linear in k, or one with a coefficient under 0.05 eV Å. The fit gives about 0.008, which is too small to be resolved here.", "Spins at the conduction edge: the band's two branches lie within 1 meV of each other. Near the zone-boundary point k = (0.5, 0, −0.5) they have no splitting that is linear in k, or one with a coefficient under 0.05 eV Å.", "The remaining notes are on the crystal's structure and ground state.", "Its volume ends 8% smaller than in the measured structure from which it began. The calculation leaves out thermal and zero-point expansion."]}, "run_times": {"this_property": ["r²SCAN single point, 2 runs (52 atoms): 8 s (24 k-points) and 19 s (72 k-points) on 16 vCPUs (AMD EPYC).", "r²SCAN single point with band energies, 2 runs (52 atoms, 24 k-points): 12 s (bands at 5 k-points) and 24 s (bands at 54 k-points) on 16 vCPUs (AMD EPYC).", "r²SCAN+SOC single point with band energies (52 atoms, 24 k-points, with a search for the band edges over many further k-points): 2.0 min on 16 vCPUs (AMD EPYC).", "Together these used 49 vCPU-minutes."]}}